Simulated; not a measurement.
{"material": "amorphous Si₆₅La₃₅ oxynitride with 65% N", "nominal_atomic_percent": {"La": 14.72, "N": 37.66, "O": 20.28, "Si": 27.34}, "how_its_cells_were_made": "The learned potential PET-MAD-S 1.6 cooled 6 melts of about 100 atoms (starting temperature 3500 to 4100 K) at 77 to 91 K/ps, with its pressure corrected to DFT's, to 45% of their starting temperature, and then to 300 K in a few ps. VASP, in r²SCAN+rVV10 without spin, then relaxed each glass's atoms and volume at 0 K. Springs kept the hot anions from pairing. So fast a quench leaves more disorder than a real glass has, and the composition may really crystallise or unmix.", "cell": "Number 2 of 6. One cell's values scatter about the glass's.", "atoms_in_the_cell": {"La": 15, "N": 37, "O": 21, "Si": 27}, "structure": {"method": "A learned potential's quench, last relaxed in r²SCAN+rVV10 by our DFT code.", "cubic_cell_side_angstrom": 11.127, "positions_angstrom": {"La": [[1.54, 3.19, 4.5], [9.0, 4.17, 2.53], [6.63, 8.81, 1.97], [9.66, 2.45, 9.89], [2.92, 3.19, 10.2], [6.09, 0.64, 10.83], [2.42, 7.37, 11.12], [4.95, 3.96, 5.51], [0.5, 8.79, 2.81], [7.32, 0.83, 6.5], [6.86, 6.8, 7.61], [1.91, 10.44, 5.6], [1.33, 10.78, 10.01], [10.46, 8.55, 7.82], [9.33, 4.3, 6.11]], "N": [[2.46, 8.98, 1.61], [7.02, 6.45, 10.41], [2.77, 5.81, 2.14], [8.68, 0.71, 4.26], [9.66, 10.55, 6.42], [6.72, 4.42, 0.72], [4.47, 6.99, 4.01], [10.8, 7.31, 1.05], [0.58, 4.2, 6.77], [5.46, 4.82, 8.02], [2.76, 4.83, 8.41], [3.44, 8.17, 6.25], [6.12, 8.43, 5.95], [3.36, 1.64, 3.73], [3.94, 7.52, 8.79], [3.57, 9.75, 10.43], [4.79, 2.28, 1.16], [7.88, 4.02, 9.15], [11.11, 11.1, 4.0], [8.38, 0.86, 10.83], [5.2, 4.44, 3.04], [4.28, 5.37, 10.55], [0.95, 1.27, 6.68], [4.37, 1.62, 6.35], [2.09, 3.01, 1.69], [10.34, 10.18, 0.96], [6.19, 9.06, 10.13], [2.76, 5.42, 5.57], [4.82, 10.24, 7.82], [9.82, 2.25, 7.44], [9.43, 8.81, 4.2], [0.15, 8.63, 9.95], [5.96, 1.84, 8.6], [6.11, 0.97, 4.39], [10.35, 2.96, 4.18], [9.46, 4.85, 0.14], [4.13, 10.34, 5.01]], "O": [[2.83, 0.53, 1.09], [5.29, 6.72, 1.49], [0.84, 2.63, 9.15], [3.37, 1.19, 9.04], [7.66, 11.05, 2.02], [1.64, 7.8, 4.52], [1.79, 9.38, 7.9], [0.15, 4.9, 2.15], [1.4, 6.87, 7.49], [5.03, 10.27, 1.56], [8.45, 8.05, 8.84], [10.59, 0.01, 8.72], [7.19, 2.5, 2.53], [9.81, 1.53, 1.95], [8.89, 6.96, 6.25], [7.27, 7.38, 3.8], [7.12, 3.25, 6.65], [6.43, 5.78, 5.54], [9.33, 5.88, 4.04], [8.51, 8.49, 0.28], [1.16, 5.13, 0.05]], "Si": [[10.5, 0.65, 7.22], [6.52, 3.46, 8.24], [4.73, 9.35, 6.23], [5.85, 3.39, 1.87], [7.31, 1.0, 3.28], [7.53, 8.09, 10.16], [1.74, 4.63, 1.63], [2.99, 7.05, 4.99], [9.15, 0.24, 1.05], [4.47, 0.85, 4.78], [7.89, 4.92, 10.59], [5.97, 7.18, 4.82], [2.62, 7.99, 7.69], [0.46, 2.69, 7.54], [8.81, 7.32, 4.62], [10.17, 1.37, 3.6], [9.67, 10.39, 4.72], [1.88, 5.28, 7.06], [4.35, 5.87, 2.68], [4.18, 5.61, 8.87], [5.7, 5.76, 0.2], [10.25, 8.67, 0.15], [3.33, 1.86, 2.01], [4.53, 0.98, 7.92], [10.81, 5.7, 0.69], [3.5, 10.11, 0.99], [4.69, 9.16, 9.32]]}}, "density": {"method": "The volume that VASP's r²SCAN+rVV10 gave after the learned potential's quench.", "known_error": "It was 4% from the measured density (root mean square) in 45 oxide glasses and dense films.", "g_per_cm3": 4.46}, "thermal_conductivity": {"method": "Calculated by the harmonic theory of Allen and Feldman, in r²SCAN+rVV10 without spin, by our plane-wave PAW DFT code. That relaxed the cell's atoms again at its volume, to 0.003 eV/Å, and found its force constants by perturbation theory, at 500 eV and Γ. They were interpolated to 4×4×4 wavevectors, with the long-ranged forces of the Born charges. A mode's diffusivity sums its couplings to the others by the heat flux, and we gave that sum's delta function a Gaussian's standard deviation of 1.4 meV, which is four spacings of the lower half of the modes. The modes have Bose–Einstein statistics, and the structure is frozen at every temperature. Anharmonicity, the long free paths of sound waves, any electrons' heat and a film's interfaces are left out.", "known_error": "It usually reads low, and it failed its check on films. For about 55 bulk oxide glasses at room temperature, it gave a median 0.8 of the measured value, and 0.65 to 1.1 for eight in ten. About a quarter of those were measured as diffusivities, which we multiplied by our own heat capacities. For 19 oxide and nitride films the median was 0.8 too, but that range was 0.5 to 1.6, and it predicted the changes between one laboratory's films no better than assuming none. In–Zn and In–Ga–Zn oxides read 0.45 to 0.75, and no oxide of Hf or Zr could be checked. Other temperatures are nearly unchecked, and the cold values can be much lower still, as Si₃N₄'s was at 100 K.", "at_300_k_w_per_m_k": 0.718, "along_x_y_and_z_at_300_k_w_per_m_k": [0.712, 0.754, 0.688], "by_temperature_w_per_m_k": {"100 K": 0.334, "150 K": 0.474, "200 K": 0.58, "250 K": 0.659, "300 K": 0.718, "400 K": 0.796, "500 K": 0.843, "600 K": 0.873}}, "dielectric_response": {"method": "Perturbation theory in r²SCAN+rVV10 by our DFT code, on a shifted 2×2×2 mesh, with the ions' part from the harmonic modes at Γ. One soft mode can dominate that part in a cell.", "known_error": "These weren't themselves checked against measurements. In 356 oxide cells both constants were a median 2% above those of a method in VASP, whose static constant erred by about 25% against measured oxides. That one was 1.6 to 1.8 times too high for five of nine films with much La or Zr, and only 0.4 to 0.6 of the four highest measured constants, those of Nb₂O₅, SrTa₂O₆, LaLuO₃ and a bismuth borate.", "electronic_dielectric_constant": 4.31, "static_dielectric_constant": 16.1, "mean_born_charges_e": {"La": 4.02, "N": -2.64, "O": -2.28, "Si": 3.16}}, "run_times": ["r²SCAN+rVV10 relaxation, perturbation theory with a field and Allen–Feldman sums in our DFT code (100 atoms): 348 s on 16 vCPUs (AMD EPYC)."]}